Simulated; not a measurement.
{"formula": "Hf2AgIn", "space_group": "P4/mmm", "property": "orbital make-up of the electronic states", "method": {"name": "r²SCAN, with Löwdin's projections of the states", "program": "our DFT code", "known_error": "In our tests on 61 crystals, our DFT code and VASP agreed within 0.05 eV on a centre and 1 point on a share nine times in ten, but another choice of orbitals often changes a share by 10 to 60% of itself, and typically moves a centre by 0.1 eV, or by 0.3 for an early metal's d and 0.7 for a metal's p."}, "notes": ["Our DFT code projects the states on free atoms' orbitals, made orthogonal by Löwdin's method, and our own script averages over energy, so counts and shares are approximate.", "A shell's centre is the mean energy of the middle 80% of its filled states, over all its element's atoms, and its marks are the means around their 10% and 90% points. Its count includes its share of the bonds, so a formally empty shell has one too.", "Energies are from the Fermi level, and states are counted down to −12 eV, or −17 for Hf 5d, In 5s and In 5p. A shell may have gaps between its marks, so its centre is a mean and needn't be a level. Weight in a distant band can pull a mark far out, and the centre too.", "Densities of states are of both spins, and are converged to about 5%, except beside narrow peaks and in dips. Those at the Fermi level are averaged over about 0.1 eV, so beside a steep edge they take in its tail.", "The rest of the states lies in shells that aren't named, such as most elements' outer s, or in no orbital, as between the atoms. Most metals' empty p shells aren't projected on, so their neighbours' counts and shares take in part of that weight.", "These states are calculated without spin–orbit coupling, which would split Hf 5d and In 5p."], "values": {"filled_shells": {"Hf 5d": {"electrons_per_atom": 3.1, "centre_eV": -1.86, "lower_mark_eV": -5.5, "upper_mark_eV": -0.3}, "Ag 4d": {"electrons_per_atom": 9.7, "centre_eV": -5.44, "lower_mark_eV": -6.1, "upper_mark_eV": -4.3}, "In 5s": {"electrons_per_atom": 1.0, "centre_eV": -6.41, "lower_mark_eV": -9.0, "upper_mark_eV": -2.9}, "In 5p": {"electrons_per_atom": 2.3, "centre_eV": -3.25, "lower_mark_eV": -7.2, "upper_mark_eV": -1.0}}, "states_at_the_fermi_level_per_eV_per_atom": 0.7, "mean_states_per_eV_per_atom_in_ranges_from_the_fermi_level": {"−1.5 to 0 eV": 0.74, "−0.3 to 0 eV": 0.6, "0 to 0.3 eV": 0.85, "0 to 1.5 eV": 0.61}, "shares_at_the_fermi_level_percent": {"Hf 5d": 79, "In 5p": 6, "Ag 4d": 3, "In 5s": 1, "the rest": 11}, "states_at_the_fermi_level_per_eV_per_atom_of_its_element": {"Hf 5d": 1.11, "Ag 4d": 0.082, "In 5s": 0.019, "In 5p": 0.17}}, "structure": {"cell": {"a": 3.097, "c": 8.453}, "sites": [["Hf", "2g", 0, 0, 0.2396], ["Ag", "1c", 0.5, 0.5, 0], ["In", "1d", 0.5, 0.5, 0.5]], "relaxed_in": "r²SCAN", "starting_structure": "a calculated one from the Alexandria database"}, "ground_state": {"method": "r²SCAN", "program": "our DFT code", "energy_above_hull_meV_per_atom": 94, "magnetic_order": "none"}, "notes_on_the_results": {"notes": ["Within 1.5 eV of the Fermi level the density of states, per eV and atom and averaged over about 0.1 eV, is highest (1.07) at −0.70 eV. It stays above half of that from −1.28 to +1.18 eV. Within 1.5 eV of the Fermi level it is lowest (0.33) at the upper end of that range."]}, "run_times": {"this_property": ["Our DFT code, r²SCAN single point with density of states (4 atoms, 605 k-points, 3,528-point k-mesh for the density of states): 16 s on 4 vCPUs (AMD EPYC)."]}}